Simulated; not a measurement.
{"property": "capture of carriers at a defect's level", "host": "4H-SiC", "formula": "SiC", "space_group": "P6_3mc", "defect": "P on a site of C next to a vacancy of Si", "symbol": "P_C–v_Si", "level": "(-2/-3)", "lies_on": "the hexagonal site of C and the quasi-cubic site of Si", "series": ["Capture at the levels of P_C–v_Si in 4H-SiC", "Capture at the (-2/-3) level of P_C in 4H-SiC, alone and with a neighbouring defect", "Capture at the (-2/-3) level of v_Si in 4H-SiC, alone and with a neighbouring defect"], "method": "Every value is calculated by DFT, and not measured, in our plane-wave PAW DFT code. Each is under its method's name: the screened hybrid HSE06; DD-r²SCAN, which is r²SCAN with a share of 1/ε∞ = 0.151 of unscreened exact exchange; the middle-range hybrid HISS; or plain r²SCAN, whose gap is too narrow. The cell has 160 sites, on r²SCAN's lattice, with a shifted 2×2×2 k-mesh and smooth cutoffs centred on 390 eV (HSE06, DD-r²SCAN, HISS and r²SCAN). Each charge's start came from a search of many sites, shapes and spins in r²SCAN and HSE06, on an earlier build. HSE06 relaxed those starts. To find two states that a downhill path joins, one charge's structure is then given the other charge and relaxed. Each method relaxed both states at those spins, and followed each along the line through the minima, with closed shells kept unpolarised. Lower electronic states were searched for at both minima's structures, and not at the other points. The points take a looser SCF tolerance than the default, which moved a test's energy by under 0.2 meV. Where the carrier leaves its orbital on the defect, the difference of the two curves is extended as a straight line. Levels have Kumagai and Oba's correction (Phys. Rev. B 89, 195205), and count from that method's own band edges. The ions beyond the cell are added, as a second vibration that a point charge displaces, to the relaxation energies, Huang–Rhys factors, light, barriers and cross-sections. Cross-sections follow Alkauskas, Yan and Van de Walle (Phys. Rev. B 90, 075202), on each method's anharmonic curves. All take HSE06's electron–phonon coupling with the bands within 26 meV of the edge, uncorrected for the cell's charge, and a point charge's Sommerfeld factor at HSE06's harmonic mean mass. That analysis is by our own code. There is no spin–orbit coupling, dispersion term, vibrational entropy or narrowing of the gap by vibrations.", "lab_check": {"result": "This kind missed most of the marks that were set before it was compared with measurements. Only its levels passed. The figures are HSE06's, mostly for Si, Ge and GaN, and no gate oxide or silicon nitride was checked.", "levels": "Passed in HSE06 and DD-r²SCAN, and missed in the other two. 55 of 57 were found, and missed by 0.13 eV on average (10% of the gap), and by up to 0.67. DD-r²SCAN's missed by 0.13, HISS's by 0.18 and r²SCAN's by 0.28. Differences within a host missed by 0.14 eV, which is 90% of their mean size, though those over 0.2 eV had the right sign in 93% of pairs. The only three in oxides (Ga₂O₃ and ZnO) were all about 0.4 eV too shallow (34 to 71% of their depth). HSE06's gaps of GaN and AlN are 8% too narrow, and the other hybrids' 5 to 16% too wide. Oxides' gaps may be further off.", "relaxation_energies": "Missed. 20 were too large by 0.17 eV on average (53% of the measured mean), as an offset and not a factor, and the other hybrids' were larger still. In GaN about 0.07 eV of that comes from how the measured ones are defined. Changes within a host were good to 28%, and those over 0.1 eV had the right sign in 96% of pairs. Ten phonon energies were 37% too low, largely as they leave out the ions beyond the cell.", "light": "Missed. All 16 energies were too low, by 0.45 eV on average (17%; DD-r²SCAN's missed by 12% and HISS's by 11%) and by up to 1.3 in ZnO, though changes over 0.2 eV within a host all had the right sign. Ten widths in GaN were within 11% on average, but their order was unreliable.", "cross_sections": "Missed badly. 30 of 44 got a value. The 16 that release under three times their relaxation energy were off by a median factor of 10, and by up to 10⁵. The other 14 were off by a median factor of about 6,000, and by up to 10¹⁰ or more, nearly all too low, as were all 7 at attractive centres.", "barriers": "Missed. The cross-sections' own had a value for only 11, which missed by 0.02 eV on average, or as much as their size. Of the 16 classical barriers on the curves, 8 were under 0.1 eV, and the rest were 0.12 to 2.3 eV. So a high barrier or a small cross-section here doesn't show that the real capture is slow."}, "known_error": "A random sample, of 69 levels of 25 defects, was repeated in HSE06 in a cell about twice as large, at one k-point. In gaps over 2 eV the levels moved by 0.3% of the gap on average, the relaxation energies by 1.5% of their mean and the barriers by 5% of theirs. In narrower gaps those were 1.3%, 7% and 27%, the last mostly in a few cases. Cross-sections typically moved under twofold, but at worst by over 10⁵ (in Ge). By the later, fuller set of those repeats, about one in nine distances between the minima, and one in seven Huang–Rhys factors, moved by 10% or more. Searching 26 crossings in all coordinates changed their barriers by about 20% of their mean, and lowered 5 by over 0.1 eV. In a small cell, VASP's HSE06 repeated 172 sums of the two relaxation energies to 0.3% of their mean in the wider gaps, and to 0.5% in the narrower. In one more it ended in another electronic state, and was 55% higher. A barrier that rests on an extended curve is rough. Searching 61 defects again, with three times the random moves, found a lower state at 7 of their 183 stable charges (4%).", "definitions": "Q is the mass-weighted distance along the straight line from the higher charge's minimum (x = 0) to the lower's (x = 1). A charge's relaxation energy is its energy at the other's structure above its own minimum. Its phonon energy is from the cell's curvature along Q about that minimum, and its Huang–Rhys factor counts the phonons in its relaxation. A barrier on the curves is the least classical energy at which the two states meet, with the carrier at its band's edge. Tunnelling or a crossing off the line can make a real activation energy far lower, and a repulsive centre's field adds to it. Marcus's is (released − λ)²/4λ, for the mean relaxation energy λ, where the two are within twofold. A capture is inverted if it releases more than the final charge's relaxation energy. Light's energies are vertical ones, between the level and that band's edge. They're given where they lie in the gap and both charges keep the carrier on the defect, and don't show that it glows. A width is at half height, for a Gaussian. It takes one vibration along the line for all those in the cell, and so is narrower than they would give wherever soft and stiff ones both take part. A cross-section is for direct capture by many phonons alone, into one final structure, and is the coefficient over √(3kT/m), with the density-of-states mass. It leaves out capture through excited or hydrogen-like states, other vibrations, Auger capture and light, so a real one can be far larger. The carrier is taken to be in its band, though many oxides trap holes by themselves. A host's atom between the sites, with an empty site beside it, has sometimes just swung aside by about 1 Å, with its bonds whole. A small v is a vacancy.", "notes_with_values_in_HSE06_unless_they_name_another_method": ["Some of these results are doubtful; see the notes after them."], "band_gap_eV": {"HSE06": 3.14, "DD-r²SCAN": 3.5, "HISS": 3.68, "r²SCAN": 2.61}, "level_above_valence_band_eV": {"HSE06": 2.82, "DD-r²SCAN": 2.95, "HISS": 3.08, "r²SCAN": 2.5}, "distance_between_the_minima_u½Å": {"HSE06": 1.12, "DD-r²SCAN": 1.08, "HISS": 0.8, "r²SCAN": 1.02}, "longest_move_of_an_atom_Å": {"HSE06": 0.13, "DD-r²SCAN": 0.13, "HISS": 0.06, "r²SCAN": 0.12}, "part_of_each_relaxation_energy_from_ions_beyond_the_cell_eV": 0.09, "states": [{"charge": -2, "net_spin_μB": 1, "structure_in_HSE06": "One P lies 0.65 Å from a 4-fold site of C, with 3 Si at 2.23 to 2.26 Å and 3 C at 2.67 to 2.71 Å. A 4-fold site of Si is empty, 1.24 Å from the P.", "relaxation_energy_eV": {"HSE06": 0.32, "DD-r²SCAN": 0.32, "HISS": 0.41, "r²SCAN": 0.29}, "phonon_energy_meV": {"HSE06": 38, "DD-r²SCAN": 40, "HISS": 65, "r²SCAN": 39}, "Huang_Rhys_factor": {"HSE06": 6.7, "DD-r²SCAN": 6.5, "HISS": 5.7, "r²SCAN": 5.8}}, {"charge": -3, "net_spin_μB": 0, "structure_in_HSE06": "One P lies 0.51 Å from a 4-fold site of C, with 3 Si at 2.17 to 2.20 Å. A 4-fold site of Si is empty, 1.37 Å from the P.", "relaxation_energy_eV": {"HSE06": 0.35, "DD-r²SCAN": 0.35, "HISS": 0.41, "r²SCAN": 0.31}, "phonon_energy_meV": {"HSE06": 42, "DD-r²SCAN": 44, "HISS": 67, "r²SCAN": 43}, "Huang_Rhys_factor": {"HSE06": 6.9, "DD-r²SCAN": 6.7, "HISS": 5.6, "r²SCAN": 5.9}}], "electron_capture": {"reaction": "P_C–v_Si(-2) + e⁻ → P_C–v_Si(-3)", "centre": "repulsive", "energy_released_eV": {"HSE06": 0.33, "DD-r²SCAN": 0.55, "HISS": 0.6, "r²SCAN": 0.11}, "barrier_on_the_curves_eV": {"HSE06": 0.0, "DD-r²SCAN": 0.03, "HISS": 0.02, "r²SCAN": 0.03}, "Marcus's_barrier_eV": {"HSE06": 0.0, "DD-r²SCAN": 0.03, "HISS": 0.02, "r²SCAN": 0.03}, "emitted_light_eV": {"DD-r²SCAN": 0.2, "HISS": 0.18}, "absorbed_light_that_frees_the_carrier_eV": {"HSE06": 0.64, "DD-r²SCAN": 0.87, "HISS": 1.01, "r²SCAN": 0.4}, "direct_multiphonon_cross_section_at_300_K_cm²": {"HSE06": 6.5e-19, "DD-r²SCAN": 4.1e-19, "HISS": 2.4e-19, "r²SCAN": 1.5e-19}, "its_range_among_the_hybrids_in_decades": 0.4, "in_HSE06": {"coupling_eV_per_u½Å": 0.028, "coupling_taken_at": "P_C–v_Si(-3)", "Sommerfeld_factor_at_300_K": 0.00034, "coefficient_at_300_K_cm³_per_s": 1.3e-11, "cross_section_cm²": {"150 K": 6.5e-20, "450 K": 1.7e-18}, "its_activation_energy_near_300_K_eV": 0.07}}, "hole_capture": {"reaction": "P_C–v_Si(-3) + h⁺ → P_C–v_Si(-2)", "centre": "attractive", "energy_released_eV": {"HSE06": 2.82, "DD-r²SCAN": 2.95, "HISS": 3.08, "r²SCAN": 2.5}, "barrier_rests_on_an_extended_curve_in": "HSE06, DD-r²SCAN, HISS and r²SCAN", "barrier_on_the_curves_eV": {"HSE06": "over 2.5", "DD-r²SCAN": "over 2.5", "HISS": "over 2.5", "r²SCAN": "over 2.5"}, "Marcus's_barrier_eV": {"HSE06": "over 2.5", "DD-r²SCAN": "over 2.5", "HISS": "over 2.5", "r²SCAN": "over 2.5"}, "emitted_light_eV": {"HSE06": 2.5, "DD-r²SCAN": 2.63, "HISS": 2.67, "r²SCAN": 2.21}, "its_width_at_0_K_eV": {"HSE06": 0.33, "DD-r²SCAN": 0.33, "HISS": 0.4, "r²SCAN": 0.32}, "absorbed_light_that_frees_the_carrier_eV": {"DD-r²SCAN": 3.3, "HISS": 3.5}, "doubts_on_the_cross_section": "In HSE06 the capture releases over three times its relaxation energy, where one vibration gives far too little, and other routes usually take over. An attractive centre often captures much faster through its hydrogen-like states.", "direct_multiphonon_cross_section_at_300_K_cm²": {"HSE06": "under 1e-24", "DD-r²SCAN": "under 1e-24", "HISS": "under 1e-24", "r²SCAN": "under 1e-24"}, "in_HSE06": {"coupling_eV_per_u½Å": 0.0094, "coupling_taken_at": "P_C–v_Si(-2)", "Sommerfeld_factor_at_300_K": 40.0}}, "agreement_between_methods": {"the_level_lies": {"in the gap's upper half": "HSE06, DD-r²SCAN, HISS and r²SCAN"}, "the_lower_barrier_on_the_curves_is": {"the electron's": "HSE06, DD-r²SCAN, HISS and r²SCAN"}, "the_electron's_capture_is": {"not inverted": "HSE06 and r²SCAN", "inverted": "DD-r²SCAN and HISS"}, "the_hole's_capture_is": {"inverted": "HSE06, DD-r²SCAN, HISS and r²SCAN"}, "range_of_λ_among_the_hybrids_as_percent_of_its_mean": 22}, "atoms_in_HSE06": {"orbital_that_takes_the_carrier": "By Löwdin's projections at x = 0.5 and one k-point, which can make like atoms differ, it has 26% on P1 (mostly p), 14% on C1 (mostly p), 13% on C2 (mostly p) and 11% on C3 (mostly p), and 5% on the half of the atoms that is furthest from the defect.", "bonds_and_near_distances_that_change_most_Å_from_-2_to_-3": ["C1–P1 2.673 → 2.856", "C2–P1 2.694 → 2.867", "C3–P1 2.714 → 2.865", "Si3–P1 2.255 → 2.197", "Si2–P1 2.228 → 2.169", "Si1–P1 2.226 → 2.170", "Si5–C1 1.823 → 1.785", "C2–Si4 1.817 → 1.781", "C3–Si6 1.813 → 1.781"], "shortest_distances_between_a_vacancy's_neighbours_Å": ["C–P 2.67 → 2.86 (3.08 in the perfect crystal)", "C–P 2.69 → 2.87 (3.08 in the perfect crystal)", "C–P 2.71 → 2.87 (3.08 in the perfect crystal)", "C–C 3.36 → 3.44 (3.08 in the perfect crystal)", "C–C 3.36 → 3.45 (3.08 in the perfect crystal)", "C–C 3.37 → 3.46 (3.08 in the perfect crystal)"], "columns": "atom | place at x = 0, in Å from the defect's middle | move to x = 1, in Å | moments at x = 0 and 1, in μB | Bader charges likewise", "nearest_atoms": ["P1 | 0.00 -0.59 -0.20 | -0.01 -0.12 -0.05 | 0.23 0.00 | -1.45 -1.74", "C1 | 0.00 0.53 2.23 | 0.00 0.04 0.07 | 0.12 0.00 | -2.63 -2.76", "C2 | 1.67 1.50 -0.51 | 0.04 0.06 -0.01 | 0.12 0.00 | -2.63 -2.76", "C3 | -1.69 1.52 -0.51 | -0.04 0.05 -0.01 | 0.10 0.00 | -2.65 -2.76", "Si1 | 1.62 -2.05 0.26 | -0.01 -0.03 -0.02 | 0.03 0.00 | 2.68 2.70", "Si2 | -1.62 -2.05 0.26 | 0.01 -0.04 -0.02 | 0.03 0.00 | 2.67 2.69", "Si3 | 0.00 -1.10 -2.39 | 0.00 -0.04 -0.01 | 0.03 0.00 | 2.64 2.67", "Si4 | 1.52 3.18 0.17 | 0.01 0.02 0.00 | 0.03 0.00 | 2.86 2.87", "Si5 | 0.00 2.30 2.68 | 0.00 0.02 0.02 | 0.03 0.00 | 2.85 2.87", "Si6 | -1.53 3.19 0.17 | 0.00 0.01 0.00 | 0.02 0.00 | 2.86 2.87"]}, "curves_in_HSE06": {"columns": "x | Q in u½Å | the cell's energy in eV above its own minimum, of P_C–v_Si(-2) | of P_C–v_Si(-3). Brackets mark a point that the curve leaves out, as one charge's electrons are changing their state there or before it, and a dash one that wasn't obtained.", "points": ["-3.81 | -4.28 | 2.457 | –", "-2.66 | -2.98 | 1.363 | (2.732)", "-1.68 | -1.88 | 0.581 | 1.657", "-0.79 | -0.88 | 0.134 | 0.794", "0.00 | 0.00 | 0.000 | 0.260", "0.25 | 0.28 | 0.014 | 0.148", "0.50 | 0.56 | 0.056 | 0.066", "0.75 | 0.84 | 0.128 | 0.017", "1.00 | 1.12 | 0.229 | 0.000", "1.72 | 1.94 | (0.681) | 0.144", "2.47 | 2.77 | – | 0.605", "3.23 | 3.63 | – | 1.402", "4.02 | 4.52 | – | 2.600"]}, "host_crystal": {"primitive_cell_Å": ["3.0779 0.0000 0.0000", "-1.5390 2.6655 0.0000", "0.0000 0.0000 10.0772"], "supercell_matrix": [[0, 4, 0], [2, -1, -1], [-5, -2, 0]], "nearest_image_Å": 12.3, "means_over_directions_in_r²SCAN": {"optical_permittivity": 6.64, "static_permittivity": 10.0, "mean_longitudinal_optical_phonon_meV": 121}, "masses_of_one_band_and_valley_in_HSE06": {"electron": {"density_of_states": 0.35, "harmonic_mean": 0.34}, "hole": {"density_of_states": 1.6, "harmonic_mean": 0.68}}}, "notes_on_the_results": {"notes_with_values_in_HSE06_unless_they_name_another_method": ["The search for starts, in HSE06 or r²SCAN, met a state a little under its own lowest P_C–v_Si(-2), at this charge or another, in which the host had rearranged further or another defect had formed. That state wasn't taken as a start.", "This P_C–v_Si(-3) lies 0.06 eV above the lowest that was found at that charge, which lies on the quasi-cubic site of C and the quasi-cubic site of Si. The level between the two charges' lowest states, which needs a change of site, is at 2.76 eV from the valence band's edge."]}, "run_times": ["HSE06 relaxation and search for lower electronic states in our DFT code, 3 runs (159 atoms): 18 to 24 s each on one H200.", "HSE06 in our DFT code: both charges' relaxations, the points of both curves, and the searches for lower electronic states (159 atoms): 133 s on one H200.", "HSE06 relaxation of the perfect supercell, and band edges in the primitive cell, in our DFT code (160 atoms): 12 s on one H200.", "HSE06 electron–phonon couplings with the band edges in our DFT code (159 atoms): 84 s on one H200.", "DD-r²SCAN in our DFT code: both charges' relaxations, the points of both curves, and the searches for lower electronic states (159 atoms): 190 s on one H200.", "DD-r²SCAN relaxation of the perfect supercell, and band edges in the primitive cell, in our DFT code (160 atoms): 15 s on one H100.", "HISS in our DFT code: both charges' relaxations, the points of both curves, and the searches for lower electronic states (159 atoms): 228 s on one H200.", "HISS relaxation of the perfect supercell, and band edges in the primitive cell, in our DFT code (160 atoms): 33 s on one H200.", "r²SCAN in our DFT code: both charges' relaxations, the points of both curves, and the searches for lower electronic states (159 atoms): 439 s on 32 vCPUs (AMD EPYC).", "r²SCAN relaxation of the perfect supercell, and band edges in the primitive cell, in our DFT code (160 atoms): 17 s on 32 vCPUs (AMD EPYC)."]}